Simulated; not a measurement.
{"formula": "Sr3CaFe4O12", "space_group": "P4/mmm", "property": "relaxed structure and formation energy", "method": {"name": "r²SCAN+U (U = 2.5 eV on Fe)", "program": "dft", "known_error": "On oxides and halides with a U in our tests, it missed measured formation enthalpies by 0.03 eV per atom and volumes by 1% on average. Its competing phases and elements may have used any of our builds. Put on one zero, their energies agreed within 0.13 meV per atom in nine of ten, but about one magnetic run in fifty ended in another state."}, "notes": ["A learned potential took the relaxation's first steps, and DFT finished it. No distortion of lower symmetry was looked for, except any that an order of spins or orbitals brings, so the crystal may be unstable against one.", "The hull is built from a list of measured and predicted phases of these elements, in the same method. Most of those were relaxed by a learned potential and then loosely by DFT, which in a few left the potential's cell as it was.", "The energies of the metals with a U, and of O₂, F₂ and Cl₂, each have a shift that is fitted to measured formation enthalpies.", "The states at the Fermi level are averaged over about 0.1 eV.", "A label such as Sr1 counts that element's sites, in the structure's order.", "The formation energy is relative to fcc Sr (ferromagnetic in r²SCAN, unlike the real metal; the moments lower that metal by about 8 meV per Sr atom), fcc Ca, Fe's fitted energy and O₂'s fitted energy.", "The relaxed crystal is itself among the listed phases, one from the Materials Project.", "r²SCAN+U can choose the wrong magnetic order, or give one to a crystal that really has none."], "caution": "Some of these results are doubtful; see the notes after them.", "structure": {"cell": {"a": 5.417, "c": 7.673}, "sites": [["Sr", "1a", 0, 0, 0], ["Sr", "1b", 0, 0, 0.5], ["Sr", "1c", 0.5, 0.5, 0], ["Ca", "1d", 0.5, 0.5, 0.5], ["Fe", "4i", 0, 0.5, 0.2516], ["O", "2e", 0, 0.5, 0.5], ["O", "2f", 0, 0.5, 0], ["O", "8r", 0.252, 0.252, 0.2535]], "relaxed_in": "r²SCAN+U (U = 2.5 eV on Fe)", "before_relaxation": {"source": "a calculated one from the Materials Project", "space_group": "P4/mmm", "cell": {"a": 5.508, "c": 7.788}, "sites": [["Sr", "1a", 0, 0, 0], ["Sr", "1b", 0, 0, 0.5], ["Sr", "1c", 0.5, 0.5, 0], ["Ca", "1d", 0.5, 0.5, 0.5], ["Fe", "4i", 0, 0.5, 0.2514], ["O", "2e", 0, 0.5, 0.5], ["O", "2f", 0, 0.5, 0], ["O", "8r", 0.2525, 0.2525, 0.2533]]}}, "values": {"formation_energy_eV_per_atom": -2.222, "energy_above_hull_meV_per_atom": 13, "band_gap_eV": 0.0, "states_at_fermi_level_per_eV_per_atom": 0.11, "unenhanced_sommerfeld_coefficient_mJ_per_K2_per_mol_of_atoms": 0.26, "density_g_per_cm3": 5.3, "volume_Å3_per_atom": 11.26, "magnetic_order": "ferromagnetic", "kind_of_order_is_decided_in_this_method": true, "net_moment_μB_per_formula_unit": 16.0, "dimensions_of_bonding": 3, "is_polar": false, "nearest_neighbours_Å": {"Fe–O": 1.91, "Ca–O": 2.68, "Sr–O": 2.7}, "neighbours": {"Sr1 and Sr3": "12 O at 2.71 to 2.74 Å [SrO₁₂ cuboctahedron]", "Sr2": "12 O (8 at 2.70 and 4 at 2.71 Å) [SrO₁₂ cuboctahedron]", "Ca": "12 O (8 at 2.68 and 4 at 2.71 Å) [CaO₁₂ cuboctahedron]", "Fe": "6 O (1 at 1.91, 4 at 1.92 and 1 at 1.93 Å) [FeO₆ octahedron]", "O1": "2 Fe at 1.91 Å (180° apart), 2 Sr at 2.71 Å and 2 Ca at 2.71 Å", "O2": "2 Fe at 1.93 Å (180° apart) and 4 Sr at 2.71 Å", "O3": "2 Fe at 1.92 Å (179° apart), 1 Ca at 2.68 Å and 3 Sr (1 at 2.70, 1 at 2.72 and 1 at 2.74 Å)"}, "shortest_distances_of_other_pairs_Å": {"Sr–Fe": 3.31, "Ca–Fe": 3.31, "Fe–Fe": 3.81, "Sr–Sr": 3.83, "Sr–Ca": 3.83}, "lowest_mixture_of_other_formulas": [{"formula": "SrFeO3", "space_group": "Pm-3m", "share_of_atoms": 0.75, "formation_energy_eV_per_atom": -2.236, "structure_is_from": "the Materials Project"}, {"formula": "CaFeO3", "space_group": "Pnma", "share_of_atoms": 0.25, "formation_energy_eV_per_atom": -2.231, "structure_is_from": "the Materials Project"}], "energy_above_that_mixture_meV_per_atom": 13}, "notes_on_the_results": {"notes": ["Through its 12 O, Sr1 shares faces with 6 Sr and 8 Fe, and corners with 4 Sr and 8 Ca. Through its 12 O, Sr2 shares faces with 2 Sr, 4 Ca and 8 Fe, and corners with 12 Sr. Through its 12 O, Sr3 shares faces with 4 Sr, 2 Ca and 8 Fe, and corners with 12 Sr. Through its 12 O, Ca shares faces with 6 Sr and 8 Fe, and corners with 8 Sr and 4 Ca. Through its 6 O, Fe shares faces with 6 Sr and 2 Ca, and corners with 6 Fe (Fe–O–Fe 179 to 180°).", "Another structure of this formula, one from the Materials Project in space group Pm, lies 1 meV per atom below the crystal, which counts as a tie, and has nearly the same volume.", "Occupations of the d shells' natural orbitals, out of 1 for each spin, with U = 2.5 eV on Fe: Fe, majority 1.00 × 3, 0.87 × 2 and minority 0.29 × 2, 0.17 × 3.", "The electrons with a U may settle in several states, and this is the lowest that a search found in this cell.", "The crystal comes out as a metal with its U, which suits insulators: a U favours moments, and an order of charges or orbitals that would open a gap can be missed."]}, "run_times": {"relaxation_and_ground_state": ["r²SCAN+U single point, 18 runs (20 atoms, spin-polarised): from 13 s (36 k-points) to 31 s (108 k-points, light settings) on 4 vCPUs (AMD EPYC), summing to 5.9 min.", "r²SCAN+U single point, 12 runs (spin-polarised): from 11 s (20 atoms, 108 k-points, light settings) to 33 s (40 atoms, 196 k-points) on 16 vCPUs (AMD EPYC), summing to 3.6 min.", "r²SCAN+U search for the lowest filling of the orbitals, 2 runs (20 atoms, 18 k-points, spin-polarised, light settings): 16 s each on 4 vCPUs (AMD EPYC).", "r²SCAN+U relaxation, 3 runs (spin-polarised, 4 steps): from 21 s (20 atoms, 245 k-points) to 42 s (20 atoms, 392 k-points) on 16 vCPUs (AMD EPYC), summing to 97 s.", "r²SCAN+U single point (20 atoms, 108 k-points, light settings): 26 s on 4 vCPUs (AMD EPYC).", "r²SCAN+U single point with band energies, 2 runs (20 atoms, 392 k-points, spin-polarised): 12 s (bands at 3 k-points) and 34 s (bands at 100 k-points) on 16 vCPUs (AMD EPYC).", "Together these used 2.1 vCPU-hours."]}}